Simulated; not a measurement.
{"series": "Crystals of M(C12H12) (C12H12 is c1c[cH-]c(CCc2ccc[cH-]2)c1)", "what_changes": "the metal M, or the crystal's form", "about": "These values are gathered from the members' own records, and the series may have further members that aren't given here. A pair of members is compared in the methods that have both. The methods disagree on it if two put it in opposite orders, each by more than any stated margin, and it's otherwise too close to tell if one is within that margin. Signs are counted likewise. A percentage is null where the mean size is within the margin. Agreement between methods doesn't show that they're right.", "quantities": [{"quantity": "the static energy of sublimation, in kJ/mol", "methods_and_checks": ["Plane-wave PAW DFT in VASP 6.6.1, at 520 eV, without spin–orbit coupling. rev-vdW-DF2 relaxed the crystal, with its cell and in its starting symmetry unless a mode at Γ proved clearly unstable, and the free molecule. r²SCAN-D4, r²SCAN+rVV10 and, in all but the dearest crystals, PBE0-D4 are single points on those structures. The compound is taken to stay this crystal and to evaporate whole: melting, other crystal forms, the loss of a ligand and decomposition weren't calculated, so a value doesn't show that it can be sublimed. In a check against measurements, rev-vdW-DF2 met our marks for enthalpies and temperatures, but missed our mark for changes between like compounds. They're mostly halides, carbonyls, cyclopentadienyls and β-diketonates, with no amide or alkoxide. Some vibrations, single points and gases' shapes were redone after its first scores. On 69 measured crystals the enthalpy's mean error was 13% in rev-vdW-DF2, 13% in r²SCAN-D4, 19% in r²SCAN+rVV10 and 11% in PBE0-D4, with biases of +8%, +3%, +17% and +3%. Part of that is the measurements', as two of one compound differ by 13% on average, in the 39 that have several. In rev-vdW-DF2 the change between 92 like pairs was off by 14 kJ/mol (81% of its mean size), with the right sign in 40 of the 53 changes of 10 kJ/mol or more. On 29, the kelvins at which a measured pressure is reached were off by 8%, 12%, 8% and 12%, in that order of methods, and the pressures by a mean 1.0, 1.6, 1.0 and 1.7 powers of ten. For the 16 metal-organics, hypothetical packings included, log10 of the calculated pressure over the measured one averaged +1.2, +1.9, +0.1 and +2.4, and 9 M(acac)3's entropies of sublimation were 12 to 20% too high, which r²SCAN+rVV10's high enthalpies offset. Hypothetical packings were off by 24% in 25 enthalpies and 15% in 6 temperatures, in rev-vdW-DF2. The worst temperature, ZrBr4's, was off by -44%."], "members": [{"member": "Fe(C12H12) in Pbca, COD 1515140", "rev-vdW-DF2": 92.5, "r²SCAN-D4": 85.1, "r²SCAN+rVV10": 98.1, "PBE0-D4": 82.9}, {"member": "Co(C12H12) in P-3c1, COD 4070676", "rev-vdW-DF2": 97.2, "r²SCAN-D4": 90.1, "r²SCAN+rVV10": 104.0}, {"member": "Ru(C12H12) in Pbca, hypothetical, packed as its analogue in COD 1515140", "rev-vdW-DF2": 92.6, "r²SCAN-D4": 84.8, "r²SCAN+rVV10": 98.2, "PBE0-D4": 83.1}], "agreement": {"margin": 2.0, "all methods": {"on_each_member's_sign": {"agree": 3, "disagree": 0}, "on_each_pair's_order": {"agree": 2, "disagree": 0, "too_close_to_tell": 1}}, "r²SCAN-D4 against rev-vdW-DF2": {"on_each_member's_sign": {"agree": 3, "disagree": 0}, "on_each_pair's_order": {"agree": 2, "disagree": 0, "too_close_to_tell": 1}, "mean_difference": -7.43, "mean_absolute_difference_as_percent_of_the_mean_size": 7.9, "mean_absolute_difference_in_changes_between_members_as_percent_of_their_mean_size": 14.9}, "r²SCAN+rVV10 against rev-vdW-DF2": {"on_each_member's_sign": {"agree": 3, "disagree": 0}, "on_each_pair's_order": {"agree": 2, "disagree": 0, "too_close_to_tell": 1}, "mean_difference": 6.0, "mean_absolute_difference_as_percent_of_the_mean_size": 6.4, "mean_absolute_difference_in_changes_between_members_as_percent_of_their_mean_size": 25.5}, "PBE0-D4 against rev-vdW-DF2": {"on_each_member's_sign": {"agree": 2, "disagree": 0}, "on_each_pair's_order": {"agree": 0, "disagree": 0, "too_close_to_tell": 1}, "mean_difference": -9.55, "mean_absolute_difference_as_percent_of_the_mean_size": 10.3, "mean_absolute_difference_in_changes_between_members_as_percent_of_their_mean_size": null}}}]}